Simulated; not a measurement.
{"fragment": "MoCpN", "formula": "MoC5H5N", "abbreviations": {"Cp": "cyclopentadienyl, C5H5"}, "face": "Mo(111)", "about": "Part of a network of reactions for the thermal atomic layer deposition of Mo on itself. The slab was cut from the crystal at rev-vdW-DF2's lattice (a = 3.149 Å), and is 9.7 Å thick, with its lowest 50% of atoms held. In rev-vdW-DF2 its surface energy is 8% above that of the lowest face that was tried, (110). In rev-vdW-DF2's tests of this slab with Cl, CO and an adatom, a finer k-mesh than the energies' moved an energy of adsorption by up to 0.03 eV (1.5%), a wider cell (where the site was the same) by 0.010 eV (0.6%), and more held layers by 0.06 eV (3.7%), where the percentages are of those energies' mean size.", "method": "Plane-wave PAW DFT. rev-vdW-DF2 made the structures and vibrations, from starts that learned potentials proposed, and r²SCAN+rVV10, optB88-vdW and RPBE are single points on those structures. optB88-vdW is close kin to rev-vdW-DF2, so their agreement shows little, and RPBE has no dispersion, so it binds large fragments too weakly. A star marks what is adsorbed. Each fragment is alone in its cell on a clean face, where a film that grows is crowded and rough. Energies are electronic, with no zero-point energy unless they say so. The slab is Mo84, with its lowest 42 atoms held, in a cell of 1.20 nm² by 27.5 Å, with a dipole correction. Its k-mesh is 2×2 shifted for structures and 3×3 shifted for energies, which are extrapolated from a Gaussian smearing of 0.2 eV. Each energy had a search for lower electronic states. rev-vdW-DF2's also tested for a magnet, and the other methods have spin only where it found one. Free molecules and solids were relaxed in rev-vdW-DF2 too, in cells and meshes of their own, and each method has one cutoff for them and the slab. Atoms count as bonded within 1.22 times the sum of their covalent radii plus 0.1 Å, and hollows of different stacking aren't told apart. Wavenumbers are with the slab held still, so by the reduced mass the stretch of a bond to one of its atoms is too low, by up to about half where that atom is much the lighter.", "search": "The learned potential PET-MAD relaxed 112 starts, which were made by docking it at random sites. It then tried 96 changes to the lowest. Another learned potential relaxed 144 more starts. DFT relaxed 5 of the proposed structures.", "known_errors": ["Against 9 binding energies of H, O and small molecules on Ru, Rh and Ir, derived from measurements, the mean absolute error was 0.33 eV (29% of the mean size) in rev-vdW-DF2, 0.49 (43%) in r²SCAN+rVV10, 0.33 (29%) in optB88-vdW and 0.29 (25%) in RPBE. In rev-vdW-DF2, all of them were too strong. RPBE's error is mostly that of NH₃ and two alkanes, which it binds too weakly or not at all. In rev-vdW-DF2, 7 differences between them of over 0.2 eV (0.61 on average) were 25% off, and 100% had the right sign. So rev-vdW-DF2 missed our pass mark (0.2 eV and 25%, with differences under 50% off and 85% right in sign). Trends between faces are barely tested. No measured case had a halogen, a precursor or a large ligand, or was on Mo or a compound.", "In all 26 whole reactions that were checked against tabulated enthalpies (of metal halides, carbonyls and RuO₄), all four methods put the way from the gaseous precursor to the film too far uphill, by a mean 1.6 to 1.9 eV a molecule (47% to 57% of the mean size). Their spread doesn't show this error, and how it's shared among the steps is unknown.", "A random 75 early fragments were searched again, about three times as hard and from another seed. In rev-vdW-DF2 that found a state over 0.1 eV lower (3% of a mean formation energy) in 6 of them, by at most 0.8 eV. The larger ones among them had had about 50 to 65 starts on PET-MAD, where later ones have 112."], "first_starts_that_became_something_else_on_PET-MAD": {"MoH(cyclo[CCHCHCHCH])N*": 4, "MoH2(cyclo[CCCHCHCH])N*": 2, "Mo(cyclo[CCHCHCHCH])N* + H*": 1, "Mo(cyclo[CCH(CH)CHCH])N* + H*": 1, "others": 2}, "formation_energy_eV": {"reaction": "Mo(solid) + 5 CH4(g) + NH3(g) → MoCpN* + 9 H2(g)", "rev-vdW-DF2": 2.97, "r²SCAN+rVV10": 3.53, "optB88-vdW": 2.95, "RPBE": 4.76, "range": "1.81 eV, 51% of their mean size (0.58 eV without RPBE)", "signs": "agree"}, "in_rev-vdW-DF2": {"bonded": "Mo to 6 Mo; N to 4 Mo", "bonds_to_the_slab_Å": {"Mo1–Mo(s)": [2.51, 2.88, 3.05, 3.06, 3.11, 3.12], "N12–Mo(s)": [2.0, 2.17, 2.17, 2.22]}, "own_bonds_Å": {"Mo1–C2": 2.33, "Mo1–C4": 2.33, "C2–C4": 1.43, "Mo1–C6": 2.38, "C4–C6": 1.44, "Mo1–C8": 2.38, "C6–C8": 1.43, "Mo1–C10": 2.33, "C2–C10": 1.43, "C8–C10": 1.43, "Mo1–N12": 1.94}, "bader_charge_e": -1.08, "bader_charges_e": {"Mo1": 0.76, "C2": -0.14, "C4": -0.14, "C6": -0.16, "C8": -0.15, "C10": -0.14, "N12": -1.4}, "work_function_eV": {"clean": 4.27, "with_it": 3.91}, "d_band_centre_of_the_bonded_atoms_when_clean_eV": -0.17, "largest_move_of_a_slab_atom_Å": 0.23, "wavenumbers_cm-1": "36 41 55 124 137 171 319 334 337 342 411 575 581 735 769 776 778 809 814 854 856 983 991 1040 1044 1093 1240 1335 1340 1396 1405 3104 3120 3133 3148 3154", "poses_and_their_eV_above_it_on_the_structures_mesh": [["Mo to 6 Mo; N to 4 Mo", 0.0], ["Mo to 7 Mo; C to 2 Mo; H to 1 Mo; C to 1 Mo (×3); N to 2 Mo", 0.28]], "structure_Å": "Mo1 0.00 0.00 1.36; C2 0.23 0.32 3.65; H3 0.87 1.12 4.02; C4 -1.16 0.45 3.33; H5 -1.76 1.34 3.43; C6 -1.63 -0.83 2.89; H7 -2.66 -1.09 2.64; C8 -0.52 -1.74 2.91; H9 -0.56 -2.80 2.68; C10 0.63 -1.01 3.36; H11 1.63 -1.43 3.49; N12 1.10 1.28 0.40; Mo(s) 0.33 0.38 -1.48; Mo(s) 1.17 -2.07 -0.65; Mo(s) -2.22 0.86 -0.65; Mo(s) -1.39 -1.61 0.03; Mo(s) 2.76 -0.08 0.07; Mo(s) -0.48 2.72 0.05; Mo(s) 2.18 2.52 -0.74"}, "run_times": ["a search for a fragment's poses with the learned potential PET-MAD (96 atoms): 686 s on 16 vCPUs (Intel Xeon).", "relaxations with a learned potential, and not DFT (96 atoms): 23 s on one shared H100.", "rev-vdW-DF2 relaxation of a slab, 6 runs (84 to 96 atoms): 71 to 2,963 s each on 16 vCPUs (AMD EPYC, Intel Xeon).", "rev-vdW-DF2 single point on a slab, with a search for lower electronic states, 3 runs (84 to 96 atoms): 73 to 595 s each on 16 vCPUs (AMD EPYC, Intel Xeon).", "r²SCAN+rVV10 single point on a slab, with a search for lower electronic states, 2 runs (84 to 96 atoms): 220 to 227 s each on 16 vCPUs (AMD EPYC).", "optB88-vdW single point on a slab, with a search for lower electronic states, 2 runs (84 to 96 atoms): 70 to 145 s each on 16 vCPUs (AMD EPYC, Intel Xeon).", "RPBE single point on a slab, with a search for lower electronic states, 2 runs (84 to 96 atoms): 80 to 169 s each on 16 vCPUs (AMD EPYC, Intel Xeon).", "rev-vdW-DF2 force constants of an adsorbate by finite differences in the DFT code, 2 runs (96 atoms): 984 to 1,817 s each on 16 vCPUs (AMD EPYC, Intel Xeon)."]}